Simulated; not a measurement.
{"formula": "Pt9CuIn2", "space_group": "P4/mmm", "property": "Bader charges", "method": {"name": "r²SCAN, with Bader's analysis of the density", "program": "our DFT code", "known_error": "In our tests on over 100 crystals, our DFT code's and VASP's mean charges of an element differed by 0.01 e in the median, and by about 0.3 e at most, in perchlorates, where our DFT code's match a calculation with all the electrons."}, "notes": ["Sites are numbered by element in the order of the structure's list, and are given only where an element's atoms differ by 0.05 e or more.", "A Bader charge is not an oxidation state: in a salt it's usually smaller, and in an alloy it also counts how the atoms share the space.", "Our own script averages the atoms' charges, and gives any maximum of the density on a bond between two like atoms of a non-metal or metalloid to those atoms.", "Electrons between the atoms, as in an electride, count as an atom's unless the density has a maximum there.", "The values leave out spin–orbit coupling."], "values": {"mean_charges_e": {"Pt": -0.31, "Cu": 0.5, "In": 1.16}, "charges_of_unlike_sites_e": {"Pt1": -0.15, "Pt2": -0.37, "Pt3": -0.41, "Pt4": -0.28}, "mean_basin_volumes_Å3": {"Pt": 16.9, "Cu": 10.1, "In": 12.6}}, "structure": {"cell": {"a": 3.971, "c": 11.874}, "sites": [["Pt", "1a", 0, 0, 0], ["Pt", "2e", 0, 0.5, 0.5], ["Pt", "2g", 0, 0, 0.329], ["Pt", "4i", 0, 0.5, 0.157], ["Cu", "1c", 0.5, 0.5, 0], ["In", "2h", 0.5, 0.5, 0.3278]], "relaxed_in": "r²SCAN", "starting_structure": "a calculated one from the Alexandria database"}, "ground_state": {"method": "r²SCAN", "program": "our DFT code", "energy_above_hull_meV_per_atom": 23, "magnetic_order": "none"}, "run_times": {"this_property": ["Our DFT code, r²SCAN single point with Bader charges (12 atoms, 486 k-points): 42 s on 4 vCPUs (AMD EPYC)."]}}